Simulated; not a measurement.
{"formula": "Sr6SnO8", "space_group": "Fm-3m", "property": "thermal expansion", "method": {"name": "the quasi-harmonic approximation to first order (Grüneisen's relation), by finite displacements in r²SCAN", "program": "The DFT code for the forces and stresses, with our own scripts for the phonons and their sums", "known_error": "In our test of r²SCAN on 31 insulators without moments, mostly simple and all bonded in three dimensions, the mean coefficient near 300 K was typically 9% from the measured one, and nine in ten were within 20%."}, "notes": ["The phonons are frozen waves at 2 special wavevectors, in supercells of up to 30 atoms, with the crystal pulled and pushed by up to 0.8%.", "The modes and the stiffness are kept as at 0 K, so above 300 K a real crystal's coefficient usually rises further than these do.", "The full quasi-harmonic approximation, which lets the crystal soften as it swells and here, as a simplification, takes each frequency as a straight line in the strain, tends to overshoot in insulators.", "In our test, a finer set of wavevectors typically moved the Grüneisen parameter of a group of modes by under 0.1, but by up to 0.4, and its mean frequency by up to 6%.", "The listed modes are at the volume of 0 K, and their Grüneisen parameters are for pressure from all sides. A single mode's is less sure than a group's, above all at a low frequency.", "Left out are defects, melting and other changes of phase, and any anharmonicity beyond the modes' shift with strain.", "A mean coefficient is over the directions, and at one temperature unless a range is named. The bulk moduli are Reuss's bound. Those at 0 and 300 K are the static lattice's at those temperatures' volumes, so they have only the softening that comes from swelling. The modes are grouped by frequency, and their Grüneisen parameters are weighted by heat capacity. Those, the thermal pressures and any compliances are at the volume of 0 K with zero-point motion, and the mean coefficient is the thermal pressure over three times the modulus there.", "The values leave out spin–orbit coupling.", "The remaining notes are on the crystal's structure and ground state.", "The gap in r²SCAN is typically 20 to 30% too narrow, by our tests."], "structure": {"cell": {"a": 10.135}, "sites": [["Sr", "24d", 0, 0.25, 0.25], ["Sn", "4a", 0, 0, 0], ["O", "8c", 0.25, 0.25, 0.25], ["O", "24e", 0.2105, 0, 0]], "relaxed_in": "r²SCAN", "starting_structure": "a calculated one, made by putting other elements into a structure from the Materials Project or the Crystallography Open Database and relaxing it with the learned potential PET-OMat"}, "values": {"mean_linear_expansion_at_300_K_1e-6_per_K": 10.4, "mean_linear_expansion_by_temperature_1e-6_per_K": {"100 K": 5.1, "200 K": 9.0, "300 K": 10.4, "400 K": 11.0, "500 K": 11.3, "700 K": 11.6, "1000 K": 11.7, "1300 K": 11.8}, "mean_linear_expansion_from_300_to_1000_K_1e-6_per_K": 11.4, "fully_quasi_harmonic_expansion_at_300_K_1e-6_per_K": 10.9, "mean_gruneisen_parameter_at_300_K": 1.36, "mean_frequency_by_half_of_the_modes_cm-1": {"lower": 146, "upper": 361}, "gruneisen_parameter_by_half_of_the_modes": {"lower": 1.3, "upper": 1.4}, "part_of_mean_expansion_by_half_of_the_modes_1e-6_per_K": {"lower": 5.6, "upper": 4.8}, "thermal_pressure_at_300_K_MPa_per_K": 2.8, "zero_point_swelling_percent_of_volume": 0.64, "volume_at_300_K_Å3_per_atom": 17.56, "density_at_300_K_g_per_cm3": 4.87, "static_bulk_modulus_GPa": 92, "bulk_modulus_at_0_K_GPa": 90, "bulk_modulus_at_300_K_GPa": 88, "heat_capacity_at_constant_pressure_at_300_K_J_per_K_mol_atoms": 21.9, "specific_heat_at_300_K_J_per_g_K": 0.426, "calculated_wavevectors": [{"at": "L", "percent_of_zone": 50.0, "modes_as_cm-1_and_gruneisen_parameter": [[68, 1.9], [68, 1.9], [75, 0.1], [91, 1.9], [91, 1.9], [113, 0.5], [113, 0.5], [116, 2.3], [129, 1.1], [145, 1.1], [145, 1.1], [145, 1.9], [145, 1.9], [155, 1.3], [155, 1.3], [158, 0.9], [171, 1.15], [195, 2.13], [195, 2.13], [208, 0.75], [212, 1.18], [261, 2.48], [262, 2.46], [262, 2.46], [292, 1.9], [292, 1.9], [301, 1.89], [305, 1.73], [305, 1.73], [307, 1.71], [310, 1.47], [310, 1.47], [332, 1.37], [339, 0.88], [339, 0.88], [387, 1.12], [387, 1.12], [408, 0.95], [408, 0.95], [414, 1.08], [414, 1.08], [421, 0.91], [457, 1.14], [498, 0.9], [503, 0.71]]}, {"at": "X", "percent_of_zone": 50.0, "modes_as_cm-1_and_gruneisen_parameter": [[73, -0.9], [73, -0.9], [77, 2.7], [96, 0.0], [96, 0.0], [123, 1.4], [123, 1.4], [124, 2.1], [128, 1.0], [128, 1.0], [136, 2.4], [144, 2.0], [148, 0.4], [153, 1.4], [173, 0.99], [173, 0.99], [178, 1.12], [181, 2.0], [181, 2.0], [197, 1.66], [211, 1.26], [244, 2.72], [244, 2.72], [275, 2.28], [286, 1.84], [286, 1.84], [292, 1.84], [301, 1.81], [301, 1.81], [310, 1.61], [310, 1.61], [319, 0.91], [342, 1.62], [345, 1.14], [354, 1.25], [354, 1.25], [409, 0.9], [409, 0.9], [411, 0.92], [436, 1.11], [436, 0.76], [439, 1.07], [439, 1.07], [451, 0.98], [500, 0.67]]}]}, "ground_state": {"method": "r²SCAN", "program": "dft", "energy_above_hull_meV_per_atom": 31, "magnetic_order": "none"}, "notes_on_the_results": {"notes": ["The wavevectors were chosen by the learned potentials PET-OMAD and PET-MAD, which give 11.7 and 13.1 × 10⁻⁶/K for the mean coefficient at 300 K, on structures that the potentials relaxed and DFT didn't. In our tests such a set typically missed a denser one's mean coefficient by 1%, and one time in ten by 4%.", "Modes with a negative Grüneisen parameter cancel 2% of what the rest adds to the mean coefficient.", "In DFT the crystal has no imaginary mode at the wavevectors that were calculated for these numbers, near the volume that zero-point motion gives it. It is stable throughout the zone in the learned potentials PET-OMAD, PET-MAD and PET-OMat, on structures that the potentials relaxed and DFT didn't.", "A separate calculation of its harmonic spectrum, by frozen waves, found no imaginary mode at its own wavevectors."]}, "run_times": {"this_property": ["The learned potential PET-OMAD, relaxation, and quasi-harmonic phonons in supercells (15-atom unit cell): 55 s on 4 vCPUs (AMD EPYC).", "The learned potential PET-MAD, relaxation, and quasi-harmonic phonons in supercells (15-atom unit cell): 72 s on 4 vCPUs (AMD EPYC).", "The learned potential PET-OMat, relaxation, and quasi-harmonic phonons in supercells (15-atom unit cell): 51 s on 4 vCPUs (AMD EPYC).", "r²SCAN single point, 8 runs (15 atoms, 5×5×5 k-mesh): 8 to 13 s each on 4 vCPUs (AMD EPYC), summing to 71 s.", "r²SCAN single point, 22 runs (30 atoms): from 10 s (32 k-points) to 21 s (36 k-points) on 16 vCPUs (AMD EPYC), summing to 5.9 min.", "Together these used 1.9 vCPU-hours."]}}